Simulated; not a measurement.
{"material": "amorphous SiO₂/largely crystalline HfO₂ with an oxide layer of 75% Rb and 25% Nb", "family": "dipole layers between amorphous silica and largely crystalline hafnia", "design": {"dopant": "Nb", "codopant": "Rb", "share": 75}, "added_cations_1e14_per_cm2": {"Nb": 1.81, "Rb": 5.44}, "method": "Learned potentials made this structure. NEP89 quenched the two films, and PET-MAD relaxed them, and then, with every mass set to 25 u, melted the middle of the stack at 5000 K, held it at 3200 K for 4.5 ps, cooled it to 1400 K in 9 ps and then to 100 K, and relaxed it. r²SCAN at 500 eV (PAW, Γ point, dipole correction) then relaxed it for up to 12 steps, towards 0.12 eV/Å. Atoms tagged 0 stayed where the potentials put them, and those tagged 2 moved as one body. The undoped stacks' and crystalline oxides' values were calculated beforehand in the DFT code, with the same PAW files. A threshold shift is the vacuum step of a blank, which is the same stack with a layer of HfO₂, less this stack's.", "check_against_measurements": "This method missed its check: for six elements, differences between mean shifts were 0.32 V off, where 0.25 was allowed and predicting no change gives 0.44. That supports a large change's direction, and not its size. The other quantities are unchecked. No measured shift was compared for Nb. No measured shift was compared for Rb.", "limits": "There is no silicon channel, gate metal or fixed charge, and the layer was put at the interface by hand. The potentials have no explicit long-range electrostatics. PET-MAD's energies favour large dipoles more than r²SCAN's do, so it probably exaggerates differences between layers. The slab's free faces can set its gap. The melt's height is fixed by an assumed volume for each oxide, which the added thickness mostly repeats.", "note": "This is one small glass. Its step scatters from glass to glass by 0.6 to 1.2 V, depending on the layer, so only the mean of many is a prediction. A state's shares are as the DFT code divides it among the atoms, and another division would give other shares.", "zero_of_the_shifts": "The blank only adds HfO₂ to HfO₂, which should shift nothing, yet its vacuum step lies 0.26 ± 0.05 V from that of the stack with no layer, for an unknown cause. So the zero of these shifts is unsure by about that much, and those from the blank were mostly more negative than the measured ones.", "threshold_shift_of_all_cells_V": {"mean": -1.664, "standard_error": 0.115, "cells": 126, "mean_from_the_stack_with_no_layer": -1.396}, "r2SCAN": {"vacuum_step_hafnia_less_silica_eV": 2.13, "slab_gap_eV": 2.116, "highest_filled_state_shares": {"Si": 0.0, "O": 0.95, "Hf": 0.05, "Nb": 0.0, "Rb": 0.0}, "lowest_empty_state_shares": {"Si": 0.29, "O": 0.68, "Hf": 0.0, "Nb": 0.0, "Rb": 0.03}, "threshold_shift_V": -3.963, "largest_force_left_eV_per_angstrom": 0.28, "dopants": {"Nb": {"effective_coordination_number": 4.8, "oxygen_bond_angstrom": 1.925, "share_of_its_oxygens_on_Si": 0.18, "share_of_its_oxygens_on_Hf": 0.73}, "Rb": {"effective_coordination_number": 5.63, "oxygen_bond_angstrom": 2.91, "share_of_its_oxygens_on_Si": 0.62, "share_of_its_oxygens_on_Hf": 0.52}}, "Si_O_Si_bridges": 44, "oxygens_on_one_Si": 8, "O_O_bonds": 0}, "structure_from_the_learned_potentials": {"cell_angstrom": [10.5, 10.5, 30.0], "elements": "Si O O O O Si O Si O O O O O O O O Si O O O O Si Si O Si Si Si Si O O O O O O O O O Si O O O Si Si O O O Si O Si Si Si Si O O Si O O O O O O O Si Si O O Si Si O Si O O Hf O O O Hf O O Hf O Hf Hf Hf O O O Hf Hf Hf O O O O O O O O O O O Hf O Hf Hf O O O Hf Hf O Hf O Hf O O O O O Hf Hf O O O O O Hf O O O O Hf Hf O Hf O O O O O O O Hf Hf O Nb O O O Rb O Nb Rb Rb Rb Rb O O Rb O", "tags": "1111100110011010000000000111011101111111110010011001101101101011000000012121111111212112121212121221222211211111112122222122211122122111222212221111111111111111", "positions_angstrom": [[1.625, 9.616, 11.604], [6.373, 4.036, 11.772], [8.565, 9.902, 16.728], [2.108, 8.161, 11.107], [4.057, 0.351, 10.375], [8.188, 0.898, 7.018], [1.486, 5.811, 5.369], [3.598, 1.062, 11.764], [10.427, 6.89, 11.707], [5.612, 6.841, 7.365], [10.018, 4.666, 8.628], [8.251, 3.328, 10.147], [1.811, 1.426, 19.122], [2.063, 1.444, 7.989], [8.682, 8.668, 10.657], [3.98, 1.221, 6.04], [5.26, 0.381, 6.611], [0.76, 6.857, 7.684], [5.217, 0.581, 8.211], [10.128, 4.132, 6.122], [8.543, 2.496, 7.344], [6.962, 6.324, 8.164], [1.515, 7.2, 6.278], [6.756, 0.891, 6.206], [4.861, 9.972, 9.32], [1.447, 6.679, 11.291], [9.521, 2.382, 10.57], [9.816, 0.466, 12.84], [9.312, 0.175, 6.044], [2.474, 2.224, 11.547], [8.209, 5.913, 11.076], [2.414, 6.057, 12.403], [3.102, 7.544, 6.492], [0.236, 9.636, 12.418], [4.907, 1.802, 12.306], [2.851, 10.293, 12.494], [6.242, 9.397, 9.974], [2.806, 4.929, 13.533], [1.47, 10.484, 10.252], [10.306, 1.729, 9.295], [6.452, 5.322, 9.411], [5.42, 3.251, 12.937], [1.259, 4.335, 6.082], [4.125, 8.691, 8.626], [1.618, 5.766, 9.938], [7.865, 5.227, 7.298], [2.407, 1.551, 6.358], [8.141, 7.548, 13.087], [8.839, 7.336, 11.714], [0.943, 5.465, 8.505], [9.067, 4.085, 7.377], [7.767, 9.131, 9.394], [3.559, 1.247, 15.637], [0.387, 9.993, 7.908], [2.849, 7.854, 17.629], [0.506, 1.508, 13.233], [1.448, 0.438, 5.663], [9.07, 1.144, 11.526], [8.838, 0.09, 14.003], [7.754, 7.709, 8.597], [0.088, 3.307, 11.382], [8.077, 10.421, 8.363], [7.376, 4.624, 10.636], [1.177, 2.723, 12.447], [0.643, 8.482, 5.725], [5.111, 9.277, 6.286], [0.287, 9.986, 6.285], [4.492, 8.036, 7.17], [2.027, 2.975, 5.625], [0.948, 0.635, 8.909], [1.867, 4.512, 7.585], [1.614, 3.836, 13.489], [8.54, 9.814, 23.093], [9.506, 1.614, 18.686], [4.659, 9.807, 24.579], [8.665, 2.77, 20.974], [10.44, 1.004, 20.374], [9.274, 4.179, 18.61], [3.709, 4.755, 18.935], [2.458, 0.761, 17.227], [4.159, 4.288, 12.887], [4.54, 0.865, 20.113], [0.705, 1.053, 24.19], [10.212, 2.912, 17.034], [7.425, 1.065, 22.81], [0.818, 1.381, 16.446], [0.968, 5.212, 19.725], [5.957, 1.06, 24.203], [0.124, 5.814, 17.948], [3.297, 6.298, 23.099], [3.507, 9.849, 21.084], [1.85, 9.8, 24.617], [8.986, 6.318, 20.998], [4.659, 6.302, 24.58], [1.719, 6.754, 17.153], [1.852, 6.298, 24.617], [6.216, 0.461, 15.314], [7.104, 6.314, 24.631], [1.854, 2.799, 24.616], [5.152, 9.383, 19.361], [4.709, 4.558, 22.615], [0.707, 8.051, 24.194], [4.705, 1.055, 22.618], [0.706, 4.551, 24.193], [2.187, 3.415, 19.557], [2.542, 9.273, 16.921], [4.662, 2.81, 24.572], [1.696, 3.85, 17.534], [3.354, 5.146, 16.929], [9.869, 8.285, 20.465], [3.472, 6.309, 21.099], [7.562, 2.47, 19.204], [10.099, 4.891, 16.296], [9.777, 4.482, 20.58], [9.952, 1.065, 22.606], [6.408, 1.224, 20.134], [9.957, 8.059, 22.61], [4.71, 8.05, 22.621], [9.91, 9.814, 24.564], [5.956, 4.56, 24.205], [8.542, 6.314, 23.098], [5.729, 6.825, 20.167], [7.427, 8.062, 22.813], [7.105, 2.812, 24.625], [7.102, 9.812, 24.622], [8.974, 2.419, 15.588], [4.98, 4.961, 20.465], [4.272, 1.479, 18.141], [2.178, 1.05, 22.802], [9.911, 6.308, 24.572], [7.05, 1.924, 17.274], [8.54, 2.815, 23.094], [3.295, 9.801, 23.1], [8.748, 9.822, 20.898], [5.238, 2.095, 16.27], [6.499, 4.072, 19.589], [9.954, 4.562, 22.609], [2.183, 8.049, 22.809], [7.427, 4.567, 22.814], [2.179, 4.55, 22.804], [0.709, 2.905, 20.831], [9.913, 2.81, 24.566], [5.958, 8.058, 24.208], [3.295, 2.802, 23.095], [2.838, 7.94, 19.224], [4.305, 8.108, 20.45], [3.717, 2.818, 20.815], [6.082, 3.008, 14.324], [4.17, 7.062, 17.085], [6.995, 7.949, 18.019], [0.726, 9.677, 20.243], [8.002, 0.749, 15.749], [8.103, 4.887, 14.582], [5.362, 7.067, 11.959], [4.095, 3.398, 9.206], [10.313, 8.372, 15.33], [4.812, 4.003, 16.454], [9.733, 7.453, 18.59], [4.419, 9.093, 14.895], [2.986, 5.597, 14.928]]}, "structure_after_r2SCAN": {"cell_angstrom": [10.5, 10.5, 30.0], "elements": "Si O O O O Si O Si O O O O O O O O Si O O O O Si Si O Si Si Si Si O O O O O O O O O Si O O O Si Si O O O Si O Si Si Si Si O O Si O O O O O O O Si Si O O Si Si O Si O O Hf O O O Hf O O Hf O Hf Hf Hf O O O Hf Hf Hf O O O O O O O O O O O Hf O Hf Hf O O O Hf Hf O Hf O Hf O O O O O Hf Hf O O O O O Hf O O O O Hf Hf O Hf O O O O O O O Hf Hf O Nb O O O Rb O Nb Rb Rb Rb Rb O O Rb O", "tags": "1111100110011010000000000111011101111111110010011001101101101011000000012121111111212112121212121221222211211111112122222122211122122111222212221111111111111111", "positions_angstrom": [[1.635, 9.666, 11.64], [6.304, 3.966, 11.593], [9.344, 10.821, 17.003], [2.091, 8.195, 11.183], [4.104, 0.372, 10.395], [8.188, 0.898, 7.018], [1.486, 5.811, 5.369], [3.662, 1.102, 11.774], [10.432, 6.874, 11.66], [5.612, 6.841, 7.365], [10.018, 4.666, 8.628], [8.362, 3.424, 10.189], [2.56, 2.3, 19.011], [2.063, 1.444, 7.989], [8.724, 8.687, 10.634], [3.98, 1.221, 6.04], [5.26, 0.381, 6.611], [0.76, 6.857, 7.684], [5.217, 0.581, 8.211], [10.128, 4.132, 6.122], [8.543, 2.496, 7.344], [6.962, 6.324, 8.164], [1.515, 7.2, 6.278], [6.756, 0.891, 6.206], [4.861, 9.972, 9.32], [1.471, 6.697, 11.305], [9.611, 2.463, 10.612], [9.907, 0.584, 12.896], [9.312, 0.175, 6.044], [2.586, 2.308, 11.558], [8.147, 5.971, 11.178], [2.462, 5.952, 12.298], [3.102, 7.544, 6.492], [0.24, 9.709, 12.449], [4.983, 1.761, 12.418], [2.866, 10.367, 12.502], [6.254, 9.415, 9.95], [2.927, 4.98, 13.538], [1.491, 10.492, 10.248], [10.332, 1.756, 9.312], [6.506, 5.332, 9.393], [5.556, 3.261, 12.91], [1.259, 4.335, 6.082], [4.125, 8.691, 8.626], [1.639, 5.826, 9.902], [7.865, 5.227, 7.298], [2.407, 1.551, 6.358], [8.256, 7.708, 13.13], [8.864, 7.387, 11.74], [0.943, 5.465, 8.505], [9.067, 4.085, 7.377], [7.767, 9.128, 9.402], [4.22, 2.152, 15.618], [0.387, 9.993, 7.908], [3.801, 8.627, 17.253], [0.682, 1.548, 13.211], [1.448, 0.438, 5.663], [9.148, 1.251, 11.59], [9.014, 0.427, 14.176], [7.754, 7.709, 8.597], [0.223, 3.376, 11.387], [8.077, 10.421, 8.363], [7.394, 4.672, 10.649], [1.301, 2.814, 12.485], [0.643, 8.482, 5.725], [5.111, 9.277, 6.286], [0.287, 9.986, 6.285], [4.492, 8.036, 7.17], [2.027, 2.975, 5.625], [0.948, 0.635, 8.909], [1.867, 4.512, 7.585], [1.733, 3.883, 13.58], [9.404, 10.792, 22.937], [10.307, 2.553, 18.565], [5.524, 10.785, 24.423], [9.488, 3.799, 20.827], [11.255, 1.878, 20.236], [10.07, 5.104, 18.476], [4.523, 5.619, 18.718], [3.238, 1.495, 17.209], [4.246, 4.232, 12.916], [5.486, 1.799, 20.14], [1.57, 2.03, 24.034], [11.045, 3.639, 16.899], [8.289, 2.043, 22.654], [1.596, 2.027, 16.394], [1.829, 6.084, 19.482], [6.821, 2.038, 24.047], [0.891, 6.63, 17.747], [4.161, 7.276, 22.943], [4.317, 10.77, 20.9], [2.715, 10.778, 24.461], [9.872, 7.275, 20.823], [5.524, 7.28, 24.424], [2.591, 7.533, 17.033], [2.716, 7.275, 24.461], [6.831, 1.097, 15.84], [7.969, 7.292, 24.475], [2.719, 3.777, 24.46], [6.304, 10.385, 19.479], [5.574, 5.536, 22.459], [1.572, 9.029, 24.038], [5.57, 2.033, 22.462], [1.571, 5.528, 24.037], [3.006, 4.255, 19.427], [3.396, 10.051, 16.603], [5.527, 3.788, 24.416], [2.498, 4.571, 17.379], [4.076, 5.846, 16.752], [10.654, 9.213, 20.273], [4.303, 7.301, 20.896], [8.414, 3.57, 19.081], [10.893, 5.61, 16.119], [10.675, 5.437, 20.452], [10.817, 2.042, 22.45], [7.304, 2.317, 20.028], [10.821, 9.037, 22.454], [5.574, 9.028, 22.465], [10.774, 10.792, 24.408], [6.82, 5.538, 24.049], [9.407, 7.292, 22.942], [6.644, 7.733, 20.107], [8.292, 9.04, 22.657], [7.97, 3.789, 24.469], [7.966, 10.789, 24.466], [9.796, 2.993, 15.464], [5.759, 5.901, 20.323], [5.025, 2.329, 18.133], [3.043, 2.028, 22.646], [10.775, 7.286, 24.416], [7.854, 3.04, 17.135], [9.405, 3.792, 22.938], [4.16, 10.779, 22.944], [9.646, 10.828, 20.725], [5.914, 2.892, 16.337], [7.284, 5.134, 19.354], [10.818, 5.54, 22.453], [3.047, 9.027, 22.653], [8.291, 5.545, 22.658], [3.043, 5.528, 22.648], [1.54, 3.819, 20.703], [10.777, 3.788, 24.41], [6.822, 9.035, 24.052], [4.159, 3.78, 22.939], [4.143, 8.864, 18.785], [5.284, 9.064, 20.335], [4.564, 3.784, 20.681], [6.494, 3.235, 14.148], [4.964, 7.789, 16.452], [7.723, 8.671, 17.778], [1.546, 10.536, 19.934], [8.654, 1.501, 15.93], [8.424, 5.39, 15.104], [5.77, 6.783, 13.712], [3.954, 4.036, 9.726], [11.33, 9.602, 15.699], [5.635, 4.877, 16.145], [10.561, 8.312, 18.357], [5.261, 10.158, 14.507], [3.295, 5.82, 14.801]]}, "run_times": ["melt and quench of 2 cells with the learned potential PET-MAD, 64 runs (160 atoms): 2,134 to 6,205 s each on 4 vCPUs (AMD EPYC, Intel Xeon).", "r²SCAN relaxation, 126 runs (160 atoms): 122 to 906 s each on 16 vCPUs (AMD EPYC, Intel Xeon).", "HSE06 single point, 4 runs (160 atoms): 405 to 897 s each on 16 vCPUs (AMD EPYC, Intel Xeon)."]}